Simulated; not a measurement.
{"formula": "Li3Mn3CrO8", "space_group": "C2/m", "property": "relaxed structure and formation energy", "method": {"name": "r²SCAN+U (U = 1.7 eV on Mn and 1 eV on Cr)", "program": "dft", "known_error": "On oxides and halides with a U in our tests, it missed measured formation enthalpies by 0.03 eV per atom and volumes by 1% on average. Its competing phases and elements may have used any of our builds. Put on one zero, their energies agreed within 0.13 meV per atom in nine of ten, but about one magnetic run in fifty ended in another state."}, "notes": ["A learned potential took the relaxation's first steps, and DFT finished it. No distortion of lower symmetry was looked for, except any that an order of spins or orbitals brings, so the crystal may be unstable against one.", "The hull is built from a list of measured and predicted phases of these elements, in the same method. Most of those were relaxed by a learned potential and then loosely by DFT, which in a few left the potential's cell as it was.", "The energies of the metals with a U, and of O₂, F₂ and Cl₂, each have a shift that is fitted to measured formation enthalpies.", "A label such as Li1 counts that element's sites, in the structure's order.", "The formation energy is relative to bcc Li, Mn's fitted energy, Cr's fitted energy and O₂'s fitted energy.", "Our list of phases has no other structure of this formula, so none was compared.", "The relaxed crystal is itself among the listed phases, one from the Materials Project.", "Its gap is called direct or indirect in the zone of the magnetic cell, which is twice as large as the crystal's primitive cell and folds its bands.", "In our tests on oxides, the gap in r²SCAN with a U missed measured ones by 0.5 eV on average, and was about as often too wide as too narrow.", "r²SCAN+U can choose the wrong magnetic order, or give one to a crystal that really has none."], "caution": "Some of these results are doubtful; see the notes after them.", "values": {"formation_energy_eV_per_atom": -2.123, "energy_above_hull_meV_per_atom": 81, "band_gap_eV": 0.8, "gap_is_direct": false, "least_direct_gap_eV": 0.88, "density_g_per_cm3": 4.25, "volume_Å3_per_atom": 9.53, "magnetic_order": "antiferromagnetic", "kind_of_order_is_decided_in_this_method": false, "net_moment_μB_per_formula_unit": 0.0, "dimensions_of_bonding": 3, "is_polar": false, "nearest_neighbours_Å": {"Mn–O": 1.9, "Cr–O": 1.97, "Li–O": 2.04}, "neighbours": {"Li1": "6 O (2 at 2.13 and 4 at 2.27 Å) [LiO₆ octahedron, angles 82 to 98°]", "Li2": "6 O (2 at 2.04, 2 at 2.10 and 2 at 2.29 Å) [LiO₆ octahedron, uneven bonds, angles 82 to 98°]", "Mn1": "6 O (2 at 1.90 and 4 at 1.95 Å) [MnO₆ octahedron, angles 84 to 96°]", "Mn2": "6 O (2 at 1.94, 2 at 1.96 and 2 at 2.18 Å) [MnO₆ octahedron, uneven bonds, angles 82 to 98°]", "Cr": "6 O (2 at 1.97 and 4 at 1.98 Å) [CrO₆ octahedron, angles 82 to 98°]", "O1 and O3": "2 Mn at 1.94 to 1.96 Å, 1 Cr at 1.97 to 1.98 Å and 2 Li at 2.10 to 2.29 Å", "O2": "3 Mn (1 at 1.90 and 2 at 2.18 Å) and 3 Li (2 at 2.04 and 1 at 2.13 Å)"}, "shortest_distances_of_other_pairs_Å": {"Li–Li": 2.9, "Mn–Mn": 2.9, "Mn–Cr": 2.9, "Li–Mn": 2.93, "Li–Cr": 2.93}, "lowest_mixture_of_other_formulas": [{"formula": "Li2MnO3", "space_group": "C2/m", "share_of_atoms": 0.533, "formation_energy_eV_per_atom": -2.198, "structure_is_from": "the Materials Project"}, {"formula": "Mn3O4", "space_group": "I4_1/amd", "share_of_atoms": 0.156, "formation_energy_eV_per_atom": -2.061}, {"formula": "MnCr2O4", "space_group": "Fd-3m", "share_of_atoms": 0.156, "formation_energy_eV_per_atom": -2.337, "structure_is_from": "the Materials Project"}, {"formula": "LiMnCrO4", "space_group": "Imma", "share_of_atoms": 0.156, "formation_energy_eV_per_atom": -2.232, "structure_is_from": "the Materials Project"}], "energy_above_that_mixture_meV_per_atom": 81}, "structure": {"cell": {"a": 10.017, "b": 5.885, "c": 6.022, "beta": 126.38}, "sites": [["Li", "2a", 0, 0, 0], ["Li", "4e", 0.25, 0.25, 0], ["Mn", "2d", 0, 0.5, 0.5], ["Mn", "4f", 0.25, 0.25, 0.5], ["Cr", "2c", 0, 0, 0.5], ["O", "4i", 0.2422, 0, 0.7018], ["O", "4i", 0.2642, 0, 0.2484], ["O", "8j", 0.0085, 0.254, 0.2927]], "relaxed_in": "r²SCAN+U (U = 1.7 eV on Mn and 1 eV on Cr)", "before_relaxation": {"source": "a calculated one from the Alexandria database", "space_group": "C2/m", "cell": {"a": 10.264, "b": 5.977, "c": 6.124, "beta": 126.47}, "sites": [["Li", "2a", 0, 0, 0], ["Li", "4e", 0.25, 0.25, 0], ["Mn", "2d", 0, 0.5, 0.5], ["Mn", "4f", 0.25, 0.25, 0.5], ["Cr", "2c", 0, 0, 0.5], ["O", "4i", 0.2408, 0, 0.6984], ["O", "4i", 0.2635, 0, 0.2497], ["O", "8j", 0.0084, 0.2543, 0.2924]]}}, "notes_on_the_results": {"notes": ["Through its 6 O, each Li shares edges with 4 Li, 4 Mn and 2 Cr, and corners with 6 Mn. Through its 6 O, each Mn shares edges with 4 Li, 4 Mn and 2 Cr, and corners with 6 Li. Through its 6 O, Cr shares edges with 6 Li and 6 Mn.", "The magnetic order is undecided, since the lowest states are too close to rank with confidence.", "Occupations of the d shells' natural orbitals, out of 1 for each spin, with U = 1 eV on Cr and 1.7 eV on Mn: Mn1, majority 0.99 × 3, 0.53, 0.47 and minority 0.32 × 2, 0.13 × 2, 0.11; Mn2, majority 1.00, 0.99 × 2, 0.98, 0.46 and minority 0.25, 0.17, 0.09, 0.07, 0.06; Cr, majority 0.99, 0.98, 0.97, 0.33, 0.31 and minority 0.25 × 2, 0.11 × 2, 0.09.", "The electrons with a U may settle in several states, and this is the lowest that a search found in this cell."]}, "run_times": {"relaxation_and_ground_state": ["The learned potential PET-OMat, first guess at the structure, which DFT may not use (15 atoms): 11 s on 4 vCPUs (AMD EPYC).", "r²SCAN+U single point, 15 runs (spin-polarised): from 12 s (15 atoms, 75 k-points, light settings) to 32 s (15 atoms, 4×4×4 k-mesh) on 4 vCPUs (Intel Xeon), summing to 5.5 min.", "r²SCAN+U single point, 20 runs (spin-polarised): from 8 s (15 atoms, 75 k-points, light settings) to 44 s (30 atoms, 147 k-points) on 16 vCPUs (Intel Xeon), summing to 5.3 min.", "r²SCAN+U search for the lowest filling of the orbitals, 2 runs (spin-polarised, light settings): 26 s (30 atoms, 15 k-points) and 34 s (15 atoms, 16 k-points) on 4 vCPUs (Intel Xeon).", "r²SCAN+U relaxation, 3 runs (spin-polarised, 10 steps): from 19 s (15 atoms, 5×5×5 k-mesh) to 27 s (30 atoms, 64 k-points) on 16 vCPUs (Intel Xeon), summing to 68 s.", "r²SCAN+U single point with band energies, 3 runs (30 atoms, 147 k-points, spin-polarised): from 28 s (bands at 30 k-points) to 62 s (bands at 151 k-points) on 16 vCPUs (Intel Xeon), summing to 2.1 min.", "Together these used 2.7 vCPU-hours."]}}